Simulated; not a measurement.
{"formula": "C18H18ClNOS", "space_group": "P-1", "property": "refractive index and optical absorption", "method": {"name": "r²SCAN+rVV10 by independent particles, moved to HSE06's gap, without excitons, local fields, phonons or spin–orbit coupling", "program": "dft", "known_error": "In our tests on three crystals of molecules or rare-gas atoms the refractive index was 6 to 9% too high, partly because their relaxed cells are denser than the measured ones."}, "notes": ["Local fields, which are strong in a molecule or a molecular ion, would lower the index most along its bonds, and can halve the birefringence, though they hardly changed a carbonate's.", "The onsets rest on HSE06's gap, which is too narrow in such crystals, and leave out excitons, which lower a real edge and so take back much of that error, or reverse it. In our two tests, that gap lay 0.3 and 0.4 eV above the measured edge of absorption.", "Coordinates of k are in the reciprocal axes of the conventional cell.", "The remaining notes are on the crystal's structure and ground state.", "In a crystal of molecules, the gap in r²SCAN+rVV10 was typically 35 to 45% narrower than by G₀W₀ in our tests."], "values": {"refractive_index_at_long_wavelengths": 1.84, "electronic_permittivity": 3.37, "refractive_index_at_589_nm": 1.91, "refractive_index_at_589_nm_by_polarisation": {"at 40° from b": 1.71, "perpendicular to the ab plane": 1.95, "at 29° from a": 2.05}, "birefringence_at_long_wavelengths": 0.267, "birefringence_at_589_nm": 0.344, "abbe_number": 14, "onset_of_direct_absorption_at_1_per_μm_eV": 3.16, "onset_above_band_gap_eV": 0.0, "onset_of_direct_absorption_at_10_per_μm_eV": 3.35, "direct_absorption_at_589_nm_per_μm": 0, "efficiency_of_an_ideal_solar_cell_0.5_μm_thick_by_direct_absorption_percent": 2.9}, "structure": {"cell": {"a": 6.149, "b": 8.078, "c": 16.432, "alpha": 76.35, "beta": 84.17, "gamma": 78.36}, "sites": [["C", "2i", 0.0082, 0.2754, 0.4142], ["C", "2i", 0.0529, 0.652, 0.802], ["C", "2i", 0.0802, 0.9794, 0.6274], ["C", "2i", 0.0783, 0.6923, 0.9425], ["C", "2i", 0.1471, 0.2311, 0.0575], ["C", "2i", 0.1741, 0.6328, 0.8718], ["C", "2i", 0.1698, 0.2676, 0.1978], ["C", "2i", 0.1861, 0.3247, 0.3611], ["C", "2i", 0.2117, 0.6793, 0.016], ["C", "2i", 0.2705, 0.2109, 0.1264], ["C", "2i", 0.2725, 0.4633, 0.383], ["C", "2i", 0.267, 0.2882, 0.6981], ["C", "2i", 0.3063, 0.8485, 0.5199], ["C", "2i", 0.3209, 0.2172, 0.7807], ["C", "2i", 0.3692, 0.6366, 0.2384], ["C", "2i", 0.4177, 0.5669, 0.3221], ["C", "2i", 0.4022, 0.392, 0.6463], ["C", "2i", 0.4966, 0.7481, 0.1871], ["H", "2i", 0.0463, 0.6432, 0.5408], ["H", "2i", 0.0804, 0.1047, 0.5837], ["H", "2i", 0.0765, 0.017, 0.3355], ["H", "2i", 0.1333, 0.6064, 0.7475], ["H", "2i", 0.197, 0.8067, 0.0303], ["H", "2i", 0.1213, 0.2627, 0.6749], ["H", "2i", 0.2179, 0.9546, 0.6683], ["H", "2i", 0.2262, 0.1858, 0.0026], ["H", "2i", 0.2282, 0.6072, 0.2135], ["H", "2i", 0.1518, 0.594, 0.0722], ["H", "2i", 0.2901, 0.9738, 0.4754], ["H", "2i", 0.3488, 0.5732, 0.8699], ["H", "2i", 0.3217, 0.745, 0.4864], ["H", "2i", 0.3874, 0.6294, 1.0034], ["H", "2i", 0.3675, 0.4425, 0.5808], ["H", "2i", 0.445, 0.1505, 0.1255], ["H", "2i", 0.4558, 0.8306, 0.5541], ["H", "2i", 0.4559, 0.8068, 0.1229], ["O", "2i", 0.2328, 0.4985, 0.4531], ["N", "2i", 0.1124, 0.8465, 0.5789], ["S", "2i", 0.3379, 0.2218, 0.2846], ["Cl", "2i", 0.1586, 0.0791, 0.8438]], "relaxed_in": "r²SCAN+rVV10", "starting_structure": "a measured one from the Crystallography Open Database"}, "ground_state": {"method": "r²SCAN+rVV10", "program": "dft", "energy_above_hull_meV_per_atom": 209, "magnetic_order": "none"}, "notes_on_the_results": {"notes": ["Every transition is moved up by 0.76 eV, which makes the least direct gap 3.16 eV, as in HSE06. That is also its band gap, to within 0.02 eV.", "The transition across r²SCAN+rVV10's least direct gap, at the zone-boundary point k = (0.5, 0.5, 0), is forbidden or nearly so: its Kane energy 2|p|²/m is under 0.01 eV. The first transition at that point whose mean Kane energy is 1 eV or more lies 1.40 eV higher.", "Some polarisation reaches 1 per μm at 3.16 eV, and at 4.12 eV all of them do, a spread of 0.96 eV. The first polarisation lies at 39° from a and the last at 50° from b, 85° apart. In between, the strongest absorption falls back to 0.16 per μm, at 3.73 eV.", "Up to 10 eV, the mean ε₂, smoothed by 0.1 eV, has 5 peaks, of which the lowest in energy and the most prominent are 1.2 at 3.4 eV, 1.1 at 3.9 eV, 3.0 at 4.8 eV and 3.7 at 6.2 eV.", "Sunlight (AM1.5G) offers 1.2 mA/cm² above the band gap of 3.15 eV, of which a film 500 nm thick on a mirror, with no reflection at its front, absorbs 1.1. With only the radiative loss of a perfect absorber with that gap, a film's efficiency would be 2.9%.", "The remaining notes are on the crystal's structure and ground state.", "Its volume ends 8% smaller than in the measured structure from which it began. The calculation leaves out thermal and zero-point expansion."]}, "run_times": {"this_property": ["HSE06 single point with band energies (80 atoms, 12 k-points, bands at 7 k-points): 87 s on 32 vCPUs (Intel Xeon).", "r²SCAN+rVV10 single point with independent-particle optics (80 atoms, 24 k-points, 12-point k-mesh for the optics, 304 bands, k·p interpolation between the k-points): 2.7 min on 16 vCPUs (Intel Xeon).", "r²SCAN+rVV10 single point with independent-particle optics (80 atoms, 24 k-points, 1 k-point for the optics, 103 empty bands): 21 s on 16 vCPUs (AMD EPYC).", "Together these used 95 vCPU-minutes."]}}